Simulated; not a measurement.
{"formula": "Ca2Pt3Si", "space_group": "R-3m", "property": "optical response and colour of a metal", "method": {"name": "r²SCAN", "program": "dft", "known_error": "In our tests on 21 metals, its reflectance near 633 nm missed the measured one by 4 percentage points in the median, but by 19 to 28 in copper, TiN and AuAl₂, and in an earlier test by 38 in VN."}, "notes": ["The spectrum is that of independent particles, without local fields or spin–orbit coupling. The free electrons' damping isn't calculated, but taken as 0.1 eV. The transitions between bands are smeared by 0.1 eV, and their lifetimes, which would smooth peaks and dips, are left out.", "A reflectance is a flat surface's at normal incidence, and the colour is that of its mirror reflection in daylight. They and ε are means over polarisations. The film is free-standing and has that mean ε, and the sunlight is AM1.5G. The sphere is far smaller than the wavelength, and a value for a range is a mean over photon energy.", "The lowest plasmon is taken as the first energy at which ε₁ rises through zero with an ε₂ under 2, or under 5 if that zero is sharp. The strongest peak of energy loss can lie far higher. Over 8 eV ε₁ often grazes zero, so the plasmon can be many eV wide, and another zero could have counted. Its energy hasn't been tested against measurement."], "values": {"unscreened_plasma_energy_of_free_electrons_eV": 4.95, "least_unscreened_plasma_energy_over_polarisations_eV": 4.03, "polarisation_of_plasmon_and_onset": "along c", "lowest_plasmon_eV": 12.89, "interband_onset_eV": null, "reflectance_percent": {"450 nm": 59, "550 nm": 62, "633 nm": 65, "650 nm": 66}, "permittivity_at_633_nm": {"ε1": -8.8, "ε2": 16}, "interband_ε2": {"0.5 eV": 70, "0.75 eV": 52, "1 eV": 35, "1.25 eV": 27, "1.5 eV": 20, "2 eV": 15, "3 eV": 8.4, "5 eV": 5.5}, "plasmonic_quality_−ε1/ε2_at_633_nm": 0.54, "colour_CIELAB": {"L*": 83, "a*": 1, "b*": 3, "C*": 3}, "sunlight_absorbed_by_an_opaque_piece_percent": 35, "daylight_through_a_10_nm_film_percent": 30, "width_of_hyperbolic_range_eV": 0.0, "absorption_of_a_small_sphere_in_water_um2_per_um3": {"400 to 700 nm": 21, "700 to 1350 nm": 4.9}, "mean_interband_ε2_from_800_to_2500_nm": 39}, "structure": {"cell": {"a": 5.572, "c": 11.991}, "sites": [["Ca", "6c", 0, 0, 0.3747], ["Pt", "9d", 0.5, 0, 0.5], ["Si", "3a", 0, 0, 0]], "relaxed_in": "r²SCAN", "starting_structure": "a calculated one from the Open Quantum Materials Database"}, "ground_state": {"method": "r²SCAN", "program": "dft", "energy_above_hull_meV_per_atom": 5, "magnetic_order": "none"}, "notes_on_the_results": {"notes": ["The free electrons' plasma energy is 4.95 eV (4.0 across c and 6.4 along c). The plasmon is given for light polarised along c, where the crystal conducts best. That polarisation's ε₁ first rises through zero at 3.87 eV, but with an ε₂ of 4.7 that is too damped to count as a plasmon. With such a loss a zero counts only if its width is under a fifth of its energy, and this one's width is 2.51 eV. The lowest zero that is sharp, or has little loss, is the plasmon at 12.89 eV.", "Up to 8 eV, the mean ε₂ of the transitions between bands has a local peak of 6.3 at 5.9 eV. For light polarised along c, the ε₂ of the transitions between bands is already over 1 at 0.3 eV, the lowest energy that is looked at, so no onset is given. A clear window, in which it stays under 1 just above the plasmon, is looked for only where the plasmon lies under 5 eV.", "At 633 nm, by axis, ε is −3.6 + 20i across c and −19 + 10i along c. Depending on the polarisation, it reflects 57% across c and 82% along c, a contrast of 25 points.", "Between 0.5 and 5 eV, a small sphere of it in water absorbs with its most prominent peak at 3.70 eV, where its cross-section for each volume is 62 μm² per μm³ and ε is −0.68 + 4.6i for the polarisation that absorbs most. The sphere's plasmon needs ε₁ near −3.5 and a small ε₂.", "From 7.06 eV to 7.74 eV, ε₁ is negative for one polarisation and positive for another, and that is the widest of several such stretches. But to count as hyperbolic it has to be larger in size than ε₂ in both, and no such range is 0.05 eV wide. Within that stretch it comes nearest at 7.41 eV, where ε is 0.90 + 5.0i across c and −0.97 + 5.5i along c."]}, "run_times": {"this_property": ["r²SCAN single point with independent-particle optics (6 atoms, 676 k-points, 58 empty bands): 26 min on 4 vCPUs (AMD EPYC)."]}}